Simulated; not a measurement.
{"formula": "Ba2P2Se6", "space_group": "P2_1/c", "property": "a calculation that gave no result", "of": {"calculation": "full electron–phonon transport", "settings": {"carriers": "holes"}}, "method": {"name": "An attempt at the Boltzmann equation with all phonons and electron–phonon matrix elements in PBEsol at the structure given", "program": "ABINIT 10.8.3, and our DFT code for HSE06's bands"}, "notes": ["The remaining notes are on the crystal's structure and ground state.", "The gap in r²SCAN+rVV10 is typically 20 to 30% too narrow, by our tests."], "caution": "The crystal's structure or ground state is in some doubt; see the notes after the results.", "structure": {"cell": {"a": 7.037, "b": 7.861, "c": 12.436, "beta": 123.63}, "sites": [["Ba", "4e", 0.2096, 0.0925, 0.2498], ["P", "4e", 0.1054, 0.6116, 0.0599], ["Se", "4e", 0.1449, 0.202, 0.9631], ["Se", "4e", 0.2847, 0.706, 0.9734], ["Se", "4e", 0.3255, 0.5173, 0.2571]], "relaxed_in": "r²SCAN+rVV10", "starting_structure": "a measured one from the Crystallography Open Database"}, "ground_state": {"method": "r²SCAN+rVV10", "program": "our DFT code", "energy_above_hull_meV_per_atom": 0, "magnetic_order": "none"}, "notes_on_the_results": {"notes": ["It was stopped before it finished.", "The remaining notes are on the crystal's structure and ground state.", "Learned potentials relaxed some other structures of this formula and put them higher, and DFT didn't calculate them, so one may still be lower."]}, "run_times": {"this_calculation": ["ABINIT, PBEsol search for band valleys with its ground state (20 atoms, bands with spin–orbit coupling): 3.0 h on 32 vCPUs (AMD EPYC)."]}}